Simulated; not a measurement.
{"formula": "Rb2WO4", "space_group": "C2/m", "property": "point defect", "of": {"defect": "F on O's site", "site": ["O", "4i", 0.4097, 0, 0.6472]}, "method": {"name": "HSE06 supercell at one k-point, with the atoms held where r²SCAN left them after a search in PBEsol, and corrected for its size", "program": "VASP 6.6.1, with our DFT code for the band gap and the permittivities, and pydefect 0.10.1 for the correction"}, "notes": ["Charges from +1 to −1 were calculated, in a supercell of 56 atoms whose images lie 10.1 Å apart. There, at one mean-value k-point, away from Γ, VASP relaxed twelve defect structures with PBEsol, and then, with r²SCAN, the best at each charge that the defect held. A relaxation stops, often at its first step in the second functional, once it is predicted to gain under 4 meV more in the first or 8 meV in the second, and that gain is counted. One that runs out of steps may have up to 50 meV left. The size correction (after Kumagai and Oba) uses a static permittivity of 5.0 to 8.0 by axis. Of three sites it is on the one that is lowest at a charge of +1, by 0.02 and 0.07 eV in PBEsol. Its other charges were started only there, and on another site its levels may differ.", "VASP then ran HSE06 on three of the defect's structures and on the perfect cell, with the atoms held. Those are the states that were stable in r²SCAN or might become so, and the hybrid hasn't tested any other charge. The valence-band top is the perfect cell's highest level, moved by r²SCAN's step from its k-point to the true top, and the gap of 6.2 eV is HSE06's by our DFT code. These values leave out spin–orbit coupling, which hardly changes the ground state's gap.", "Only the nearest neighbours are listed, so longer bonds may be left out.", "The remaining notes are on the crystal's structure and ground state.", "In a wide-gap oxide of Ti, V, Nb, Ta, Mo or W, the gap in r²SCAN is typically 0 to 15% below the measured edge of absorption, by our tests."], "caution": "Some of these results are doubtful; see the notes after them.", "values": {"host_band_gap_eV": 6.17, "stable_charges": [1, 0, -1], "transition_levels": [{"charges": "+1/0", "above_valence_band_eV": 3.97, "below_conduction_band_eV": 2.21}, {"charges": "0/-1", "above_valence_band_eV": 5.27, "below_conduction_band_eV": 0.9}]}, "structure": {"cell": {"a": 12.874, "b": 6.27, "c": 7.874, "beta": 115.82}, "sites": [["Rb", "4i", 0.0104, 0, 0.2368], ["Rb", "4i", 0.3444, 0, 0.2553], ["W", "4i", 0.3257, 0, 0.7774], ["O", "4i", 0.1746, 0, 0.6258], ["O", "4i", 0.4097, 0, 0.6472], ["O", "8j", 0.1421, 0.2681, 0.0782]], "relaxed_in": "r²SCAN", "starting_structure": "a measured one from the Crystallography Open Database"}, "ground_state": {"method": "r²SCAN", "program": "our DFT code", "energy_above_hull_meV_per_atom": 0, "magnetic_order": "none"}, "notes_on_the_results": {"notes": ["As the Fermi level rises through the gap, the defect's charge goes from +1 to 0, then −1. (+1/0) lies 3.97 eV above the valence-band top and 2.21 eV below the conduction-band bottom. (0/−1) lies 5.27 eV above the valence-band top and 0.90 eV below the conduction-band bottom.", "Counting from the valence-band top, the study from r²SCAN's energies, in the same gap, has (+1/0) at 3.93 eV; (0/−1) at 5.28 eV.", "At a charge of +1, it has 1 W at 1.90 Å, where O had 1 W at 1.78 Å. At a charge of 0, with one unpaired electron and 81% of the atoms' spin on one W, it has 1 W at 2.00 Å and 1 Rb at 2.72 Å, where O had 1 W at 1.78 Å and 1 Rb at 2.91 Å, and lies 0.3 Å off the site. At a charge of −1, it has 1 W at 2.13 Å and 2 Rb at 2.62 to 2.89 Å, where O had 1 W at 1.78 Å and 1 Rb at 2.82 Å, and lies 0.5 Å off the site.", "In the study in r²SCAN, the last electron at a charge of −1 is bound hardly more deeply, if at all, than one that traps itself in the perfect crystal, which gains 0.80 eV with its self-interaction avoided. So it may belong or pass to the host, and that charge may not be stable. In such a compound of W, HSE06's gap may be too wide as well as too narrow, and the levels' depths err with it."], "on_the_method": {"known_error": "Twenty donors' levels were 0.13 eV from measured ones on average, but the eight deeper than 0.1 eV were 0.3 off and the worst 1.2."}}, "run_times": {"this_property": ["Our DFT code, r²SCAN single point (14 atoms, 36 k-points): 11 s on 4 vCPUs (Intel Xeon Platinum 8259CL).", "Our DFT code, HSE06 single point with band energies (14 atoms, 3×3×3 k-mesh, bands at 3 k-points): 88 s on 16 vCPUs (Intel Xeon).", "Our DFT code, r²SCAN single point with band energies (14 atoms, 75 k-points, bands at 4 k-points): 16 s on 4 vCPUs (Intel Xeon 6975P-C).", "Our DFT code, r²SCAN DFPT Γ-point phonons, permittivity and Born charges with their ground state (14 atoms, 36 k-points, further k-points of its own for the field's response): 51 s on 4 vCPUs (Intel Xeon 6975P-C).", "pydefect, finite-size charge corrections, 13 runs: 2 to 3 s each on 4 vCPUs, summing to 33 s.", "Its runs, timed or not, include those on the perfect crystal, and the semilocal search for the defect's structures."]}}